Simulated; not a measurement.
{"formula": "Na2BiSbS4", "space_group": "P2/m", "property": "Bader charges", "method": {"name": "r²SCAN, with Bader's analysis of the density", "program": "our DFT code", "known_error": "In our tests on over 100 crystals, our DFT code's and VASP's mean charges of an element differed by 0.01 e in the median, and by about 0.3 e at most, in perchlorates, where our DFT code's match a calculation with all the electrons."}, "notes": ["A Bader charge is not an oxidation state: in a salt it's usually smaller, and in an alloy it also counts how the atoms share the space.", "Our own script averages the atoms' charges, and gives any maximum of the density on a bond between two like atoms of a non-metal or metalloid to those atoms.", "The values leave out spin–orbit coupling.", "The remaining notes are on the crystal's structure and ground state.", "Without spin–orbit coupling, the gap in r²SCAN of a compound of Pb, Bi or Po can be far wider than the real one, as it is in PbTe and Bi₂Te₃.", "With spin–orbit coupling a gap in r²SCAN is usually too narrow, so it needn't be nearer the real one than the gap without."], "structure": {"cell": {"a": 6.934, "b": 4.004, "c": 7.12, "beta": 108.96}, "sites": [["Na", "1a", 0, 0, 0], ["Na", "1e", 0.5, 0.5, 0], ["Bi", "1f", 0, 0.5, 0.5], ["Sb", "1g", 0.5, 0, 0.5], ["S", "2m", 0.2512, 0, 0.7377], ["S", "2n", 0.2602, 0.5, 0.2653]], "relaxed_in": "r²SCAN", "starting_structure": "a calculated one from the Alexandria database"}, "values": {"mean_charges_e": {"Na": 0.86, "Bi": 1.39, "Sb": 1.3, "S": -1.1}, "mean_basin_volumes_Å3": {"Na": 9.5, "Bi": 21.5, "Sb": 20.3, "S": 31.5}}, "ground_state": {"method": "r²SCAN", "program": "our DFT code", "energy_above_hull_meV_per_atom": 34, "magnetic_order": "none"}, "run_times": {"this_property": ["Our DFT code, r²SCAN single point with Bader charges (8 atoms, 224 k-points): 24 s on 4 vCPUs (Intel Xeon)."]}}